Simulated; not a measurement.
{"formula": "CdPaCl6", "space_group": "R-3", "property": "orbital make-up of the electronic states", "method": {"name": "r²SCAN+rVV10, with Löwdin's projections of the states", "program": "our DFT code", "known_error": "In our tests on 61 crystals, our DFT code and VASP agreed within 0.05 eV on a centre and 1 point on a share nine times in ten, but another choice of orbitals often changes a share by 10 to 60% of itself, and typically moves a centre by 0.1 eV, or by 0.3 for an early metal's d and 0.7 for a metal's p."}, "notes": ["Our DFT code projects the states on free atoms' orbitals, made orthogonal by Löwdin's method, and our own script averages over energy, so counts and shares are approximate.", "A shell's centre is the mean energy of the middle 80% of its filled states, over all its element's atoms, and its marks are the means around their 10% and 90% points. Its count includes its share of the bonds, so a formally empty shell has one too.", "In our tests against measurement (in arXiv:1505.05245 and arXiv:2007.11150), r²SCAN put the d states of Zn and Cd 1.6 to 3.2 eV too high.", "In reality the 5f states of Pa are much changed by spin–orbit coupling and by correlation, which are left out, so their figures are only a rough guide.", "The shares of the highest filled and the lowest empty state are means over any states that are degenerate with them. Those within 0.3 eV can differ, since a flatter band nearby can outweigh that state.", "The rest of the states lies in shells that aren't named, such as most elements' outer s, or in no orbital, as between the atoms. Most metals' empty p shells aren't projected on, so their neighbours' counts and shares take in part of that weight.", "The d shell of Pa is wide enough to take in part of the neighbours' states, so its weight in the filled states can be too high.", "The remaining notes are on the crystal's structure and ground state.", "Few compounds of Pa have been made, so a missing competing phase is likelier than usual.", "A partly filled 5f shell has several states in r²SCAN, and a calculation can end in one that is up to 0.1 eV per atom above the lowest, with another gap and another ranking of the magnetic orders.", "r²SCAN puts the filled 5f levels of protactinium too high and the empty ones too low, so the real gap may be much wider than r²SCAN's, as it was by 1.5 to 2 eV in our tests of three dioxides.", "With spin–orbit coupling a gap in r²SCAN+rVV10 is usually too narrow, so it needn't be nearer the real one than the gap without.", "r²SCAN+rVV10 can choose the wrong magnetic order, or give one to a crystal that really has none."], "caution": "The crystal's structure or ground state is in some doubt; see the notes after the results.", "values": {"filled_shells": {"Cd 4d": {"electrons_per_atom": 10.0, "centre_eV": -9.26, "lower_mark_eV": -9.4, "upper_mark_eV": -8.8}, "Pa 6d": {"electrons_per_atom": 2.1, "centre_eV": null, "lower_mark_eV": null, "upper_mark_eV": -3.7}, "Pa 5f": {"electrons_per_atom": 1.8, "centre_eV": -1.51, "lower_mark_eV": -4.2, "upper_mark_eV": 0.0}, "Cl 3p": {"electrons_per_atom": 5.4, "centre_eV": -3.99, "lower_mark_eV": -5.5, "upper_mark_eV": -3.0}}, "shares_within_0.3_eV_of_the_valence_band_top_percent": {"Pa 5f": 99}, "shares_within_0.3_eV_of_the_conduction_band_bottom_percent": {"Pa 5f": 79, "Cl 3p": 7, "Pa 6d": 2, "the rest": 12}, "shares_of_the_highest_filled_state_percent": {"Pa 5f": 99}, "shares_of_the_lowest_empty_state_percent": {"Pa 5f": 81, "Cl 3p": 2, "the rest": 18}, "other_spins_edge_below_the_valence_band_top_eV": 2.89, "other_spins_edge_above_the_conduction_band_bottom_eV": 0.25, "top_and_bottom_have_opposite_spins": false}, "structure": {"cell": {"a": 6.436, "c": 18.177}, "sites": [["Cd", "3a", 0, 0, 0], ["Pa", "3b", 0, 0, 0.5], ["Cl", "18f", -0.0013, 0.3275, 0.2509]], "relaxed_in": "r²SCAN+rVV10", "starting_structure": "a calculated one from the Alexandria database"}, "ground_state": {"method": "r²SCAN+rVV10", "program": "our DFT code", "energy_above_hull_meV_per_atom": 35, "magnetic_order": "ferromagnetic", "kind_of_order_is_decided_in_this_method": false}, "notes_on_the_results": {"notes": ["Part of Pa 6d lies far down, among the s bands, which pull its lower mark down to −16.4 eV, and can pull its centre too, which comes out at −7.02 eV, so neither is given as a value.", "Energies are from the valence-band top, and states are counted down to −12 eV, or −17 for Cd 4d, Pa 6d and Cl 3p. A shell may have gaps between its marks, so its centre is a mean and needn't be a level. Weight in a distant band can pull a mark far out, and the centre too.", "The remaining notes are on the crystal's structure and ground state.", "The ground state's moments on protactinium are the spins alone, without the orbital moments that spin–orbit coupling brings. The real moments on protactinium, and their order, may be quite different, or they may vanish.", "The magnetic order is undecided, since the lowest states are too close to rank with confidence.", "The gap depends on the order: in r²SCAN+rVV10 and on the same k-points, another state, with opposed spins and no net moment, has a gap that is 0.09 eV wider."]}, "run_times": {"this_property": ["Our DFT code, r²SCAN+rVV10 single point with density of states (8 atoms, 5×5×5 k-mesh, 11×11×11 k-mesh for the density of states, spin-polarised): 48 s on 16 vCPUs (Intel Xeon)."]}}